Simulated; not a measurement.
{"formula": "LiAgPuO4", "space_group": "Imma", "property": "relaxed structure and formation energy", "method": {"name": "r²SCAN", "program": "dft", "known_error": "On compounds of Pa to Cm in our tests, with or without rVV10, it missed over 50 measured formation enthalpies by 0.07 to 0.08 eV per atom and 147 volumes by 2.2% on average."}, "notes": ["A learned potential took the relaxation's first steps, and DFT finished it. No distortion of lower symmetry was looked for, except any that an order of spins or orbitals brings, so the crystal may be unstable against one.", "The values with spin–orbit coupling rest on a further run, with no atom moved and the spins started along c. All the others leave it out. With Pa to Cm we haven't tested the coupling's effect on the formation energy against measurement, and it can differ much between functionals and between programs.", "The hull is built from a list of measured and predicted phases of these elements, in the same method. Most of those were relaxed by a learned potential and then loosely by DFT, which in a few left the potential's cell as it was.", "In our tests the cohesive energies of 22 transition metals missed by 0.4 eV per atom on average, and a compound carries its elements' errors in proportion.", "In our tests the cohesive energies of Th to Cm missed by up to 1 eV per atom.", "The density takes Pu's mass number as 244.", "A label such as O1 counts that element's sites, in the structure's order.", "The formation energy is relative to bcc Li, fcc Ag, distorted δ-Pu (not its usual form, antiferromagnetic in r²SCAN, unlike the real metal) and O₂ molecules.", "Our list of phases has no other structure of this formula, so none was compared.", "A partly filled 5f shell has several states in r²SCAN, and a calculation can end in one that is up to 0.1 eV per atom above the lowest, with another gap and another ranking of the magnetic orders.", "The moments on plutonium are the spins alone, without the orbital moment, which opposes the spin and is usually as large or larger. The real moments on plutonium, and their order, may be quite different, or they may vanish.", "Plutonium has no stable isotope, so this crystal is radioactive.", "Its gap is called direct or indirect in the zone of the magnetic cell, which is twice as large as the crystal's primitive cell and folds its bands. r²SCAN puts the filled 5f levels of plutonium too high and the empty ones too low, so the real gap may be much wider than r²SCAN's, as it was by 1.5 to 2 eV in our tests of three dioxides.", "r²SCAN can choose the wrong magnetic order, or give one to a crystal that really has none."], "caution": "Some of these results are doubtful; see the notes after them.", "structure": {"cell": {"a": 6.79, "b": 7.015, "c": 7.972}, "sites": [["Li", "4c", 0.25, 0.25, 0.25], ["Ag", "4e", 0, 0.25, 0.576], ["Pu", "4a", 0, 0, 0], ["O", "8h", 0, 0.0285, 0.2317], ["O", "8i", 0.1969, 0.25, 0.0011]], "relaxed_in": "r²SCAN", "before_relaxation": {"source": "a calculated one from the Alexandria database", "space_group": "Imma", "cell": {"a": 6.811, "b": 6.982, "c": 8.295}, "sites": [["Li", "4c", 0.25, 0.25, 0.25], ["Ag", "4e", 0, 0.25, 0.586], ["Pu", "4a", 0, 0, 0], ["O", "8h", 0, 0.025, 0.2277], ["O", "8i", 0.1972, 0.25, 0.0026]]}}, "values": {"formation_energy_eV_per_atom": -2.053, "energy_above_hull_meV_per_atom": 34, "cohesive_energy_eV_per_atom": 4.77, "band_gap_eV": 0.69, "gap_is_direct": false, "least_direct_gap_eV": 0.78, "density_g_per_cm3": 7.4, "volume_Å3_per_atom": 13.56, "magnetic_order": "antiferromagnetic", "kind_of_order_is_decided_in_this_method": false, "net_moment_μB_per_formula_unit": 0.0, "formation_energy_with_spin_orbit_eV_per_atom": -2.109, "band_gap_with_spin_orbit_eV": 0.75, "dimensions_of_bonding": 3, "is_polar": false, "nearest_neighbours_Å": {"Pu–O": 1.86, "Li–O": 2.02, "Ag–O": 2.15}, "neighbours": {"Li": "6 O (2 at 2.02 and 4 at 2.31 Å, the nearest two 180° apart) [LiO₆ octahedron, uneven bonds, angles 79 to 101°]", "Ag": "4 O (2 at 2.15 and 2 at 2.48 Å, the nearest two 147° apart) [AgO₄, with angles of 100, 104 and 147°]", "Pu": "6 O (2 at 1.86 and 4 at 2.21 Å, the nearest two 180° apart) [PuO₆ octahedron, uneven bonds, angles 75 to 105°]", "O1": "1 Pu at 1.86 Å, 2 Li at 2.31 Å and 1 Ag at 2.48 Å", "O2": "1 Li at 2.02 Å, 1 Ag at 2.15 Å and 2 Pu at 2.21 Å"}, "shortest_distances_of_other_pairs_Å": {"Li–Ag": 3.1, "Li–Pu": 3.15, "Li–Li": 3.39, "Pu–Pu": 3.51, "Ag–Ag": 3.71, "Ag–Pu": 3.81}, "lowest_mixture_of_other_formulas": [{"formula": "Li2PuO4", "space_group": "Pnma", "share_of_atoms": 0.5, "formation_energy_eV_per_atom": -2.549, "structure_is_by_analogy": true}, {"formula": "AgO", "space_group": "P2_1/c", "share_of_atoms": 0.286, "formation_energy_eV_per_atom": -0.156, "structure_is_from": "the Materials Project"}, {"formula": "PuO2", "space_group": "Fm-3m", "share_of_atoms": 0.214, "formation_energy_eV_per_atom": -3.581, "structure_is_from": "the Materials Project"}], "energy_above_that_mixture_meV_per_atom": 34}, "notes_on_the_results": {"notes": ["Through its 6 O, Li shares edges with 2 Li and 4 Pu, and corners with 6 Ag. Through its 4 O, Ag shares corners with 6 Li and 6 Pu. Through its 6 O, Pu shares edges with 4 Li and 2 Pu, and corners with 6 Ag.", "The magnetic order is undecided, since the lowest states are too close to rank with confidence.", "The gap depends on the order: in r²SCAN and on the same k-points, another state, with a net moment of 2.0 μB per formula unit, has a gap that is 0.11 eV narrower."]}, "run_times": {"relaxation_and_ground_state": ["The learned potential PET-OMat, first guess at the structure, which DFT may not use (14 atoms): 8 s on 4 vCPUs (AMD EPYC).", "r²SCAN single point, 2 runs (14 atoms): 18 s (4×4×4 k-mesh, spin-polarised) and 20 s (192 k-points, light settings) on 4 vCPUs.", "r²SCAN single point, 34 runs (spin-polarised): from 8 s (14 atoms, 192 k-points, light settings) to 3.9 min (28 atoms, 96 k-points, light settings) on 16 vCPUs, summing to 32 min.", "r²SCAN relaxation, 3 runs (spin-polarised): from 52 s (28 atoms, 54 k-points, 9 steps) to 96 s (28 atoms, 63 k-points, 8 steps) on 16 vCPUs, summing to 3.9 min.", "r²SCAN single point with band energies, 3 runs (28 atoms, spin-polarised): from 24 s (36 k-points, bands at 13 k-points) to 46 s (108 k-points, bands at 107 k-points) on 16 vCPUs (AMD EPYC), summing to 1.8 min.", "r²SCAN+SOC single point with band energies (28 atoms, 36 k-points, bands at 13 k-points): 3.5 min on 16 vCPUs (AMD EPYC).", "Together these used 11 vCPU-hours."]}}